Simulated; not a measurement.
{"formula": "NiSeO3", "space_group": "Pnma", "property": "electric field gradients and quadrupole couplings", "method": {"name": "r²SCAN+U (U = 2.4 eV on Ni)", "program": "our DFT code", "known_error": "In our tests on 74 crystals, none a known magnet or with a U, 83 quadrupole couplings lay typically 10% from the measured ones, but small ones can be far off, and in four salts with nearly degenerate d orbitals Fe's Mössbauer splittings were mostly 1.6 to 3 times too large."}, "notes": ["The gradients are for atoms at rest. Vzz is the tensor's principal value of largest size. A coupling is the size of eQVzz/h, for the isotope's tabulated quadrupole moment Q (Stone, IAEA, INDC(NDS)-0833, 2021). A site's number counts its element's sites in the structure's order.", "The gradient at Ni is less sure than the known error says. In our repeats of gradients over 0.3 × 10²¹ V/m² that passed our other checks, our DFT code's and VASP's sizes differed by over a quarter at 17 of 48 sites of Ni and 12 of 44 of Ir, against 4% of all others.", "The gradients are those of the magnetic state, whose order, uneven filling of the orbitals or slight distortion can give a site a gradient or an asymmetry that the structure's symmetry forbids. Where it makes a site's atoms differ, the largest is given. An NQR line leaves out the hyperfine field of that order, which would split it.", "The remaining notes are on the crystal's structure and ground state.", "A real form can lie above another if it is made at high pressure or temperature. DFT can also misrank two forms, as r²SCAN puts rutile above anatase, and hcp Co above bcc.", "In our tests on oxides of divalent Mn or Ni, the gap in r²SCAN with a U was mostly too narrow, by up to 1.8 eV.", "r²SCAN+U can choose the wrong magnetic order, or give one to a crystal that really has none."], "caution": "Some of these results are doubtful; see the notes after them.", "structure": {"cell": {"a": 5.903, "b": 7.548, "c": 4.949}, "sites": [["Ni", "4a", 0, 0, 0], ["Se", "4c", 0.0212, 0.25, 0.4805], ["O", "4c", 0.0719, 0.25, 0.8237], ["O", "8d", 0.183, 0.0753, 0.361]], "relaxed_in": "r²SCAN+U (U = 2.4 eV on Ni)", "starting_structure": "a calculated one from the Materials Project"}, "values": {"sites": {"Ni": {"Vzz_1e21_V_per_m2": -2.14, "asymmetry": 0.87, "isotope": "61Ni", "quadrupole_coupling_size_MHz": 8.38, "highest_NQR_line_MHz": 4.69}, "Se": {"Vzz_1e21_V_per_m2": -36.8, "asymmetry": 0.1}, "O1": {"Vzz_1e21_V_per_m2": 13.3, "asymmetry": 0.71, "Vzz_axis": "towards a neighbouring Se", "isotope": "17O", "quadrupole_coupling_size_MHz": 8.23, "highest_NQR_line_MHz": 2.29}, "O2": {"Vzz_1e21_V_per_m2": 12.7, "asymmetry": 0.76, "Vzz_axis": "towards a neighbouring Se", "isotope": "17O", "quadrupole_coupling_size_MHz": 7.86, "highest_NQR_line_MHz": 2.16}}}, "ground_state": {"method": "r²SCAN+U", "program": "our DFT code", "energy_above_hull_meV_per_atom": 17, "magnetic_order": "antiferromagnetic"}, "notes_on_the_results": {"notes": ["By Löwdin's projections, O1's p orbital along the axis of Vzz holds 1.43 electrons, and the two across it 1.80 each on average; O2's p orbital along the axis of Vzz holds 1.43 electrons, and the two across it 1.80 each on average. These counts move charge from anions to cations, so they compare only between sites with like neighbours, and to about 0.03 electron. In our tests such counts followed large changes of a gradient, but not always those of about 10%.", "Where the asymmetry is near 1, Vzz's sign and axis say little.", "The remaining notes are on the crystal's structure and ground state.", "The crystal lies 17 meV per atom above another structure of this formula, one from the Materials Project in space group C2/c."]}, "run_times": {"this_property": ["Our DFT code, r²SCAN+U single point with electric field gradients (20 atoms, 180 k-points, spin-polarised): 28 s on 16 vCPUs (AMD EPYC).", "Our DFT code, r²SCAN+U single point (20 atoms, 180 k-points, spin-polarised): 37 s on 16 vCPUs (AMD EPYC).", "Together these used 17 vCPU-minutes."]}}